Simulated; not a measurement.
{"what": "The passage of one Pt atom through monolayer 1H-MoSe₂ with no defect.", "series": ["Metals through monolayer 1H-MoSe₂ with no defect (the metal changes)", "Pt through openings in monolayer 1H-MoSe₂ (the opening changes)", "Pt through sheets with no defect (the sheet changes)"], "method": "Plane-wave PAW DFT in our DFT code, with a smooth cutoff about 570 eV, Gaussian smearing of 0.01 eV, a dipole correction and a search for lower electronic states at each minimum and top. Structures, and every value that names no other method, are from r²SCAN+rVV10 on Γ alone, at its own lattice constant. The values of HSE06+rVV10, rev-vdW-DF2, RPBE are single points at those structures, and not their own minima or saddles. HSE06's rVV10 has our DFT code's own fitted damping. RPBE has no dispersion. Each value under energies includes the change that r²SCAN+rVV10 gave on a Γ-centred 3×3 k-mesh. The periodic cell is neutral, with one guest, and the sheet free-standing, with no substrate, metal film or field. Energies are static, with no zero-point or thermal terms, and with collinear spin and no spin–orbit coupling.", "search": "The learned potential PET-MAD-S 1.6 proposed the structures: it dropped the atom on up to ten spots of each face (or of one, where they're alike) and put it at 16 random places in the sheet, all within 2.5 Å of the cell's middle, and relaxed 8 ways through, of which 2 had their minima relaxed in DFT. The minima and tops given here were then relaxed in r²SCAN+rVV10, with every atom free and the cell fixed, the tops by a climbing elastic band. The atom was also dropped on any of the usual sites that those lacked in r²SCAN+rVV10 itself. The path is the lowest over all those hops, which may be joined through copies by symmetry. Hops that looked far lower than the highest weren't climbed. No path was tried on which the atom stays behind in place of one of the sheet's, so a lower route may exist.", "lab_check": "The barriers are unchecked, as we found no measured one for a metal's passage through a known opening. Against related measurements, mostly on supported sheets or bulk crystals, r²SCAN+rVV10 missed two of our marks. Taking a top under the free atom's energy plus 0.3 eV as passable, it gave 4 of 5 reported outcomes (3 of them inferred with DFT's help), but not the only one that was blocked, Au at bilayer silica. For K on graphene it gave a binding 46% (0.46 eV) stronger, and a height just over 7% lower, than those on graphite, against marks of 25% and 7%. It met our marks on 6 bond lengths in graphene's holes (1.2% off on average; 4 are EXAFS fits of N-doped carbon powders) and on adatoms' sites and magnetism (5 of 6 right, but not Co's site).", "known_errors": "The search can miss a lower path or minimum. A second one, with other random starts and twice the effort, moved 5 of 58 random cases' barriers by over 0.1 eV: one down by 0.4 eV (53%), and four up by 8 to 14%. Another learned potential led DFT to a barrier over 0.1 eV lower in 2 of 27 (by 4 to 5%), and to such a deeper minimum in 1 of 28 (by 7% of its binding). Cells about twice as large moved 10 barriers by 0.05 eV on average (1.5% of their mean, but 45% of the smallest), and their binding energies by up to 7%, though the cases that depend most on the k-mesh weren't among them. In 4 cases VASP, on the same structures, differed by up to 0.02 eV in the barrier (at most 8%) and up to 0.13 eV in the binding energy (29% of that one).", "definitions": "A minimum counts if the guest has pulled none of the sheet's atoms from its place, or else only where no other was found. A landing is the lowest such one that an atom dropped from that side relaxed into, which can lie within the sheet, or at which the proposed paths stopped at over 2.2 Å from the middle on that side, if the way from there has the same top. A barrier is the path's top over that landing, so it leaves out the energy to get away again afterwards. The binding energy is the free atom's and the empty sheet's, less that of the deepest minimum that counts, which needn't lie on the path. A height is over the sheet's middle plane, as that lies about the atom. The solid metal is fcc Pt.", "doubts": ["Some of these results are doubtful; see the notes after them."], "empty_sheet": {"cell": "Mo27Se54", "unstrained_lattice_constant_A": 3.304, "faces_are_alike": true, "widest_straight_channel_radius_to_the_nuclei_A": 1.91, "cell_moment_muB": {"r²SCAN+rVV10": 0.0, "HSE06+rVV10": 0.0, "rev-vdW-DF2": 0.0, "RPBE": 0.0}, "highest_filled_and_lowest_empty_level_from_the_upper_vacuum_eV": {"r²SCAN+rVV10": [-5.58, -4.01], "HSE06+rVV10": [-5.81, -3.87]}}, "free_atom_moment_muB": {"r²SCAN+rVV10": 2.0, "HSE06+rVV10": 2.0, "rev-vdW-DF2": 2.0, "RPBE": 2.0}, "outcome": "In r²SCAN+rVV10 the cell's moment is 0 μB at the upper landing and 2 at the top, so the barrier assumes that the spin changes freely on the way.", "energies": {"barrier_from_above_eV": {"r²SCAN+rVV10": 2.27, "HSE06+rVV10": 2.04, "rev-vdW-DF2": 2.38, "RPBE": 2.69}, "binding_energy_eV": {"r²SCAN+rVV10": 2.99, "HSE06+rVV10": 2.83, "rev-vdW-DF2": 2.95, "RPBE": 2.04}, "top_over_the_free_atom_eV": {"r²SCAN+rVV10": -0.72, "HSE06+rVV10": -0.79, "rev-vdW-DF2": -0.57, "RPBE": 0.66}, "deepest_minimum_over_the_solid_metal_eV": {"r²SCAN+rVV10": 3.12}, "top_over_the_solid_metal_eV": {"r²SCAN+rVV10": 5.39}}, "agreement": {"barrier_from_above": "The 4 functionals span 0.65 eV (29% of r²SCAN+rVV10's value), and agree on the sign.", "binding_energy": "The 4 functionals span 0.95 eV (32% of r²SCAN+rVV10's value), and agree on the sign.", "top_over_the_free_atom": "The 4 functionals span 1.45 eV (201% of r²SCAN+rVV10's value), and differ in sign."}, "rates": {"about": "log₁₀ of the passages a second of an atom at the upper landing, by Arrhenius's law with an assumed, and not calculated, attempt frequency of 10¹³ per second. It leaves out getting away on the far side, and the atom's leaving by easier ways.", "at_100_C": {"r²SCAN+rVV10": -17.7, "HSE06+rVV10": -14.6, "rev-vdW-DF2": -19.1, "RPBE": -23.3, "spread_in_decades": 8.8}, "at_400_C": {"r²SCAN+rVV10": -4.0, "HSE06+rVV10": -2.3, "rev-vdW-DF2": -4.8, "RPBE": -7.1, "spread_in_decades": 4.9}}, "landing_from_above": {"height_A": 2.77, "nearest_neighbours_A": {"Se": [2.38, 2.39, 2.39], "Mo": [2.75]}, "guest_hirshfeld_moment_muB": 0.0, "guest_bader_charge_e": -0.13, "largest_move_of_a_sheet_atom_A": 0.24, "cell_moment_muB": {"r²SCAN+rVV10": 0.0, "HSE06+rVV10": 0.0, "rev-vdW-DF2": 0.0, "RPBE": 0.0}, "highest_filled_and_lowest_empty_level_from_the_upper_vacuum_eV": {"r²SCAN+rVV10": [-5.45, -3.92], "HSE06+rVV10": [-5.71, -3.79]}}, "top_of_the_path": {"height_A": 0.61, "nearest_neighbours_A": {"Se": [2.41, 2.44, 2.45], "Mo": [2.48, 2.73, 3.0]}, "guest_hirshfeld_moment_muB": 0.16, "guest_bader_charge_e": -0.33, "sheet_bonds_opened": ["Mo–Se from 2.53 to 4.73 Å", "Mo–Se from 2.53 to 3.68 Å"], "sheet_bonds_made": ["Mo–Se from 4.16 to 2.67 Å", "Mo–Se from 4.16 to 2.69 Å"], "largest_move_of_a_sheet_atom_A": 1.56, "cell_moment_muB": {"r²SCAN+rVV10": 2.0, "HSE06+rVV10": 0.0, "rev-vdW-DF2": 0.0, "RPBE": 0.0}, "highest_filled_and_lowest_empty_level_from_the_upper_vacuum_eV": {"r²SCAN+rVV10": [-4.83, -4.49], "HSE06+rVV10": [-5.13, -4.36]}, "energy_of_bending_the_sheet_alone_eV": 5.61}, "path": {"about": "From above to below, in r²SCAN+rVV10, without the finer mesh. Energies count from the landing from above, and the images' include the smearing's entropy.", "steps": [{"minimum_eV": 0.0, "height_A": 2.77, "nearest_neighbours_A": {"Se": [2.38, 2.39, 2.39], "Mo": [2.75]}}, {"hop": "a copy of another by symmetry", "top_eV": 2.17, "images_height_A": [2.77, 2.66, 2.35, 1.96, 1.6, 1.26, 0.99, 0.74, 0.63], "images_eV": [0.0, 0.21, 0.72, 1.47, 1.95, 1.94, 2.01, 2.17, 1.97], "images_cell_moment_muB": [0.0, 0.0, 0.0, 0.0, 0.0, 0.0, 0.0, 0.0, 0.0]}, {"minimum_eV": 1.97, "height_A": 0.63, "nearest_neighbours_A": {"Se": [2.4, 2.44, 2.6, 2.6], "Mo": [2.46, 2.83, 2.83]}}, {"hop": "a copy of another by symmetry", "top_eV": 2.21, "images_height_A": [0.63, 0.61, 0.63, 0.36, -0.0], "images_eV": [1.97, 2.21, 2.07, 2.21, 1.87], "images_cell_moment_muB": [0.0, 2.0, 0.0, 0.0, 0.0], "its_dips_relaxed": [{"minimum_eV": 2.04, "height_A": 0.65, "nearest_neighbours_A": {"Se": [2.4, 2.46, 2.49, 2.6], "Mo": [2.61, 2.61, 2.62]}}]}, {"minimum_eV": 1.87, "height_A": 0.0, "nearest_neighbours_A": {"Se": [2.39, 2.39, 2.51, 2.51], "Mo": [2.44, 2.66, 2.69]}}, {"hop": "climbed", "top_eV": 2.21, "images_height_A": [0.0, -0.36, -0.63, -0.61, -0.63], "images_eV": [1.87, 2.21, 2.07, 2.21, 1.97], "images_cell_moment_muB": [0.0, 0.0, 0.0, 2.0, 0.0], "its_dips_relaxed": [{"minimum_eV": 2.04, "height_A": -0.65, "nearest_neighbours_A": {"Se": [2.4, 2.46, 2.49, 2.6], "Mo": [2.61, 2.61, 2.62]}}]}, {"minimum_eV": 1.97, "height_A": -0.63, "nearest_neighbours_A": {"Se": [2.4, 2.44, 2.6, 2.6], "Mo": [2.46, 2.83, 2.83]}}, {"hop": "climbed", "top_eV": 2.17, "images_height_A": [-0.63, -0.74, -0.99, -1.26, -1.6, -1.96, -2.35, -2.66, -2.77], "images_eV": [1.97, 2.17, 2.01, 1.94, 1.95, 1.47, 0.72, 0.21, 0.0], "images_cell_moment_muB": [0.0, 0.0, 0.0, 0.0, 0.0, 0.0, 0.0, 0.0, 0.0]}, {"minimum_eV": 0.0, "height_A": -2.77, "nearest_neighbours_A": {"Se": [2.38, 2.39, 2.39], "Mo": [2.75]}}], "higher_paths_tops_eV": [2.41, 2.41]}, "structures": {"about": "Cartesian positions in Å, from r²SCAN+rVV10, of the guest and of 24 of the sheet's atoms about its way.", "cell": [[14.866, 8.583, 0.0], [-14.866, 8.583, 0.0], [0.0, 0.0, 17.0]], "empty": ["Mo 3.30 1.91 0.00", "Se 4.96 0.95 1.66", "Se 4.96 0.95 -1.66", "Se -3.30 3.81 1.66", "Se -3.30 3.81 -1.66", "Mo 0.00 1.91 0.00", "Se 1.65 0.95 1.66", "Se 1.65 0.95 -1.66", "Mo -1.65 4.77 0.00", "Se 0.00 3.81 1.66", "Se 0.00 3.81 -1.66", "Mo 1.65 4.77 0.00", "Se 3.30 3.81 1.66", "Se 3.30 3.81 -1.66", "Mo -1.65 -0.95 0.00", "Se 0.00 -1.91 1.66", "Se 0.00 -1.91 -1.66", "Mo 1.65 -0.95 0.00", "Se 3.30 -1.91 1.66", "Se 3.30 -1.91 -1.66", "Se -3.30 -1.91 -1.66", "Mo -3.30 1.91 0.00", "Se -1.65 0.95 1.66", "Se -1.65 0.95 -1.66"], "landing_from_above": ["Pt 0.00 1.91 2.89", "Mo 3.33 1.92 0.03", "Se 5.00 0.95 1.66", "Se 4.94 0.96 -1.66", "Se -3.33 3.83 1.68", "Se -3.29 3.81 -1.64", "Mo 0.00 1.91 0.14", "Se 1.83 0.85 1.78", "Se 1.62 0.97 -1.55", "Mo -1.68 4.79 0.03", "Se 0.00 4.02 1.78", "Se 0.00 3.77 -1.55", "Mo 1.68 4.79 0.03", "Se 3.33 3.83 1.68", "Se 3.29 3.81 -1.64", "Mo -1.66 -0.98 0.03", "Se 0.00 -1.93 1.68", "Se 0.00 -1.90 -1.64", "Mo 1.66 -0.98 0.03", "Se 3.33 -1.95 1.66", "Se 3.29 -1.90 -1.66", "Se -3.29 -1.90 -1.66", "Mo -3.33 1.92 0.03", "Se -1.83 0.85 1.78", "Se -1.62 0.97 -1.56"], "top_of_the_path": ["Pt 0.87 2.02 0.74", "Mo 3.54 1.77 0.25", "Se 5.24 0.85 1.80", "Se 5.02 0.90 -1.57", "Se -3.21 3.72 1.42", "Se -3.25 3.77 -1.74", "Mo -1.34 2.69 -0.18", "Se 2.20 0.63 2.18", "Se 1.71 0.95 -1.29", "Mo -1.62 5.17 -0.13", "Se -0.07 4.05 1.75", "Se 0.00 4.08 -1.79", "Mo 1.65 4.84 0.05", "Se 3.35 3.84 1.75", "Se 3.31 3.69 -1.50", "Mo -1.75 -1.04 -0.03", "Se -0.04 -1.88 1.71", "Se 0.10 -1.82 -1.54", "Mo 1.81 -1.02 0.23", "Se 3.49 -2.05 1.77", "Se 3.36 -1.90 -1.55", "Se -3.36 -1.97 -1.71", "Mo -3.63 1.64 -0.13", "Se -1.81 0.90 1.57", "Se -1.81 0.84 -1.79"]}, "notes_on_the_results": {"doubts": ["The top is a crossing of two electronic states, and not a smooth saddle. Other functionals would put that crossing elsewhere, so their single points there are probably too low."]}, "run_times": ["relaxation with r²SCAN+rVV10 in our DFT code (3 atoms): 7 s on 8 vCPUs (AMD EPYC).", "starting structures, relaxed by the learned potential PET-MAD-S 1.6 (81 atoms): 41 s on 4 vCPUs (AMD EPYC).", "r²SCAN+rVV10 relaxations in our DFT code, with searches for lower electronic states, 15 runs (81 to 82 atoms): 140 to 518 s each on 16 vCPUs (AMD EPYC, Intel Xeon).", "a search for resting places and paths, by the learned potential PET-MAD-S 1.6 (82 atoms): 902 s on 8 vCPUs (Intel Xeon).", "r²SCAN+rVV10 climbing elastic band in our DFT code, with a search for lower electronic states at its top, 9 runs (82 atoms): 1,042 to 9,851 s each on 16 vCPUs (AMD EPYC, Intel Xeon).", "single points in our DFT code, with searches for lower electronic states, by r²SCAN+rVV10, rev-vdW-DF2, RPBE, 4 runs (1 to 82 atoms): 229 to 2,554 s each on 16 vCPUs (AMD EPYC, Intel Xeon).", "HSE06+rVV10 single point in our DFT code, started from r²SCAN+rVV10's, with searches for lower electronic states, 4 runs (1 to 82 atoms): 45 to 76 s each on one H200.", "single points in our DFT code, with searches for lower electronic states, by r²SCAN+rVV10 (81 atoms): 492 s on 16 vCPUs (AMD EPYC).", "r²SCAN+rVV10 relaxation of the solid metal in our DFT code (1 atoms): 10 s on 8 vCPUs (AMD EPYC)."]}